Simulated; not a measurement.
{"formula": "SrSnTeSe", "space_group": "Pmm2", "property": "electric field gradients and quadrupole couplings", "method": {"name": "r²SCAN+rVV10", "program": "dft", "known_error": "In our tests on 74 crystals, 83 quadrupole couplings of various elements lay typically 10% from the measured ones, and within 25% four times in five, though small ones can be far off."}, "notes": ["The gradients are for atoms at rest. Vzz is the tensor's principal value of largest size. A coupling is the size of eQVzz/h, for the isotope's tabulated quadrupole moment Q (Stone, IAEA, INDC(NDS)-0833, 2021).", "Spin–orbit coupling is left out, which can move the gradients at and beside Sn and Te. In our tests it moved some heavy elements' by next to nothing, and Bi's in Bi₂Se₃ by over half.", "The remaining notes are on the crystal's structure and ground state.", "Without spin–orbit coupling, a narrow gap in r²SCAN+rVV10 of a compound of Sb, Te, Hg or Tl can be too wide as well as too narrow.", "With spin–orbit coupling a gap in r²SCAN+rVV10 is usually too narrow, so it needn't be nearer the real one than the gap without."], "caution": "Some of these results are doubtful; see the notes after them.", "structure": {"cell": {"a": 4.448, "b": 6.304, "c": 4.709}, "sites": [["Sr", "1a", 0, 0, 0], ["Sn", "1d", 0.5, 0.5, 0.4305], ["Te", "1c", 0.5, 0, 0.4968], ["Se", "1b", 0, 0.5, 0.0512]], "relaxed_in": "r²SCAN+rVV10", "starting_structure": "a calculated one from the Alexandria database"}, "values": {"sites": {"Sr": {"Vzz_1e21_V_per_m2": -1.15, "asymmetry": 0.48, "Vzz_axis": "along c", "isotope": "87Sr", "quadrupole_coupling_size_MHz": 8.48, "highest_NQR_line_MHz": 1.39}, "Sn": {"Vzz_1e21_V_per_m2": -1.87, "asymmetry": 0.85}, "Te": {"Vzz_1e21_V_per_m2": 26.4, "asymmetry": 0.29}, "Se": {"Vzz_1e21_V_per_m2": -19.3, "asymmetry": 0.59}}}, "ground_state": {"method": "r²SCAN+rVV10", "program": "dft", "energy_above_hull_meV_per_atom": 112, "magnetic_order": "none"}, "notes_on_the_results": {"notes": ["Where the asymmetry is near 1, Vzz's sign and axis say little."]}, "run_times": {"this_property": ["r²SCAN+rVV10 single point with electric field gradients (4 atoms, 280 k-points): 15 s on 4 vCPUs (AMD EPYC)."]}}